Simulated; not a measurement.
{"reaction": "[Ga(H₂O)₆]³⁺ + H₂PO₂⁻ ⇌ [Ga(H₂PO₂)(H₂O)₅]²⁺ + H₂O", "what": "Binding of H₂PO₂⁻, to give Ga(III) with 1 × hypophosphite, at a net charge of +2", "ligand": {"name": "hypophosphite", "as_a_neutral_molecule": "H₃PO₂", "SMILES_without_its_movable_protons,_and_with_its_donors_numbered": "[O-:1][PH2]=[O:2]"}, "about": "An equilibrium in water at 25 °C and infinite dilution, of the sort that decides what wet etches, cleans and polishes dissolve and keep in solution. A complex here has one central atom, and is given in its lowest form found, with whatever number of bound waters that has. Ions and ligands are crossed to fill series, so many of these species would really precipitate, polymerise or react further, or form too slowly to be seen, and none of that is considered.", "series": ["Binding of H₂PO₂⁻, to give M(III) with 1 × hypophosphite, at a net charge of +2", "Binding of L, with a charge of −1, to give Ga(III) with 1 × L, at a net charge of +2", "Binding of H₂PO₂⁻, to give Ga(III) with n × hypophosphite, at a net charge of +3 − n"], "method": {"solvent": "There are two models of the water, both inside a continuum. The fuller one gives each solute 12 explicit outer waters, beyond any that are bound to its centre. The other has no outer waters. The continuum has no hydrogen bonds, and hydrates small or highly charged ions too weakly, so without outer waters a reaction that neutralises charge is often too favourable by many powers of ten.", "structures": "The learned potential OrbMol-v2, with a cheap continuum and corrections from DFT, searched the number of bound waters, the donors, the protons' places, the shape and the conformation. The lowest forms were then relaxed in B3LYP-D4 by PySCF, in C-PCM water with SMD's radii, with def2-SVP on H to F, def2-TZVP on heavier atoms (less the main groups' f functions), and diffuse functions on N, chalcogens and halogens. They were ranked by their free energy in ωB97M-V, the main method, less 8 kJ/mol for each bound water, which is our estimate of its gain from outer waters. The lowest was given outer waters, as were any close second and any likely form with one or two more bound waters, which may last only among outer ones. The lowest of those was then taken, by that method and the potential's vibrations, or by DFT's own where those were in doubt. It's used in every method. The model with no outer waters uses the form from which that cluster was begun, which needn't be its own lowest. Except under its clusters, a species is described below as it is with no outer waters.", "outer_waters": "The learned potential searched about 250 arrangements of the outer waters on that form, and B3LYP-D4 relaxed the whole of the likeliest cluster in which the solute keeps its protons and ligands. Its vibrations are from one-sided differences of DFT's forces, less the potential's estimate of their anharmonic error. A solute X has the chemical potential of X(H₂O)₁₂, less that of (H₂O)₁₂ at a twelfth of the liquid's concentration. One minimum so stands for the liquid's many arrangements. Bound waters may come off as it relaxes, which leaves more than 12 outer ones, and those further ones are subtracted at water's own chemical potential. The solute's conformation isn't searched again among the waters, so it may keep an inner hydrogen bond that they would really open. A free ligand, or an ion with only water's ligands, usually has the mean of two or three independent searches. Any CCSD(T) value with outer waters is ωB97M-V's, plus what CCSD(T) changes in the reaction without them, in which each proton is for this counted as H₃O⁺ less H₂O. There is none if a species has another form among the waters.", "free_energies": "All methods share the terms for nuclear motion: a rigid rotor with B3LYP-D4's unscaled harmonic vibrations, from differences of its forces, with Grimme's free-rotor entropy for modes under about 100 cm⁻¹. Small imaginary wavenumbers, which waters' nearly free turns often give, count as real. The terms include the spin's multiplicity and the symmetry number, which for a complex and its clusters is that of its donors on the nearest ideal polyhedron, halved if it's chiral and its ligand isn't. A linear complex has the whole molecule's, if that is larger. Other forms, conformers and orbital degeneracy aren't counted. Solutes are at 1 mol/L, and water is the pure liquid.", "energies": "Final energies are single points by PySCF, in the def2-TZVPD basis with density fitting, in SMD's continuum of water at 25 °C, with SMD18's radii for Br and I and at least 2 Å for each metal. Elements past Kr have def2's scalar-relativistic core potentials, and there is no other relativity, no spin–orbit coupling and no counterpoise correction. The second continuum is C-PCM, with 1.2 times the van der Waals radii (1.32 Å for H, and at least 2.4 Å for metals) and no surface tensions. The values in a vacuum are on the same structures. There most ions with two or more negative charges don't bind their last electrons, which only the basis holds in. CCSD(T) is a composite estimate of its basis limit in a vacuum, with ωB97M-V's solvation energy added: Hartree–Fock in quadruple zeta, MP2's correlation extrapolated from triple and quadruple zeta (both by PySCF), and Psi4's DLPNO-CCSD(T) less its local MP2 in triple zeta, with its normal cut-offs, but for a tight one on pairs and looser ones on triples. The bases are jun-cc-pV(n+d)Z for H, B to F and Al to Cl, cc-pwCVnZ for the d block, and aug-cc-pwCVnZ less its highest diffuse shell for the heavier p block, with core potentials from Cu on. The d block's outer cores and the heavier p block's d shells are correlated, and other cores are frozen. On 14 small reactions of ours, the local approximation was 0.014 eV (0.6% of their mean size) from canonical CCSD(T) on average, and at most 0.04 eV (3%), and bound every complex a little too weakly.", "water": "With outer waters, a water molecule's chemical potential is the step from (H₂O)₁₂ to (H₂O)₁₃, by the means of about 16 searches of each. Without them, it's that of one molecule in the continuum, at 55.34 mol/L.", "properties": "Charges, spins and Wiberg's bond orders are of ωB97M-V's orbitals in SMD, in intrinsic atomic orbitals that are built on the free atoms' Hartree–Fock orbitals. The frontier levels are that calculation's too, where the lowest empty one is often a diffuse state, and the dipole is about the centre of mass.", "tests": "Of 464 species that were searched again with twice the starts, 13 came out over 14 kJ/mol lower with outer waters, which is 2.5 powers of ten in a constant, and 13 as much higher. The largest fall was 25 kJ/mol. Of 925 searches of outer waters on ions that had several, 1 ended over 25 kJ/mol above their middle one, or the lower of two. Such a stray is left out, but wouldn't be noticed in a complex with a ligand, which nearly always has only one. In 189 reactions with no outer waters, ωB97M-V/def2-QZVPPD was 2.9 kJ/mol from the main method on average (4.2% of their free energies' mean size). In 189 reactions with no outer waters, ωB97M-V by Psi4 was 0.9 kJ/mol from the main method on average (1.3% of their free energies' mean size).", "runs": "The runs below include those on rival forms, whose warnings needn't apply to the forms that are used."}, "results": [{"model": "with 12 outer waters", "equation": "[Ga(H₂O)₆]³⁺ + H₂PO₂⁻ ⇌ [Ga(H₂PO₂)(H₂O)₅]²⁺ + H₂O", "known_error": "Against 553 binding constants that were measured, or follow from measured constants, ωB97M-V's values with 12 outer waters were 2.5 powers of ten off on average (50% of their mean size), with a mean error of +1.8. The other methods' average misses were: PBE0-D3(BJ) 3.3, r²SCAN-D4 2.9, CCSD(T) 2.5 (on 131). Between like-charged cases that differ only in the ion or the ligand, the 2741 changes were off by 67% of their measured mean size, and 92% of the 1754 of a power of ten or more had the right sign. Within one oxidation state, the 2708 changes were off by 67% of their measured mean size, and 92% of the 1736 of a power of ten or more had the right sign. The check of ωB97M-V, whose marks were 2 powers of ten, 50% and 85%, was missed. For the 270 with a ligand that we class, like this one, as binding by one donor, the mean error was +0.3, with a standard deviation of 1.9. For the 51 with this case's charges, the mean error was +0.3, with a standard deviation of 2.1. For the 7 with this ion, the mean error was +3.3, with a standard deviation of 3.2. Too few have this ligand to give an error for those.", "scatter": "Independent searches of one solute's outer waters scatter by about 6 kJ/mol, which here is a standard deviation of about 1.3 in the value.", "log₁₀ K of binding": {"ωB97M-V": 3.7, "PBE0-D3(BJ)": 4.2, "r²SCAN-D4": 3.5, "CCSD(T)": 4.8}, "agreement": "The 4 methods agree in sign, and span 1.3, or 35% of ωB97M-V's value. They share the structures and the model of the water, whose errors aren't in that spread."}, {"model": "with no outer waters", "equation": "[Ga(H₂O)₆]³⁺ + H₂PO₂⁻ ⇌ [Ga(H₂PO₂)(H₂O)₅]²⁺ + H₂O", "known_error": "Against 553 binding constants that were measured, or follow from measured constants, ωB97M-V's values with no outer waters were 9.3 powers of ten off on average (185% of their mean size), with a mean error of +9.3. The other methods' average misses were: PBE0-D3(BJ) 10.0, r²SCAN-D4 10.1, LC-ωPBE-D3(BJ) 10.4, CCSD(T) 9.1 (on 188). Between like-charged cases that differ only in the ion or the ligand, the 2741 changes were off by 121% of their measured mean size, and 93% of the 1754 of a power of ten or more had the right sign. Within one oxidation state, the 2708 changes were off by 120% of their measured mean size, and 93% of the 1736 of a power of ten or more had the right sign. The check of ωB97M-V, whose marks were 2 powers of ten, 50% and 85%, was missed. For the 270 with a ligand that we class, like this one, as binding by one donor, the mean error was +6.9, with a standard deviation of 5.1. For the 51 with this case's charges, the mean error was +10.5, with a standard deviation of 5.4. For the 7 with this ion, the mean error was +16.2, with a standard deviation of 8.6. Too few have this ligand to give an error for those.", "log₁₀ K of binding": {"ωB97M-V": 12.7, "PBE0-D3(BJ)": 13.2, "r²SCAN-D4": 13.0, "LC-ωPBE-D3(BJ)": 13.1, "CCSD(T)": 13.8}, "agreement": "The 5 methods agree in sign, and span 1.1, or 9% of ωB97M-V's value. They share the structures and the model of the water, whose errors aren't in that spread.", "in_another_continuum": {"ωB97M-V in C-PCM": 20.8}}], "free_energy's_parts_kJ_per_mol": {"ωB97M-V energy in a vacuum": -1327.5, "ωB97M-V SMD solvation": 1243.0, "B3LYP-D4 nuclear motion, with spin and symmetry": 11.9, "total with no outer waters": -72.6, "ωB97M-V change to the model with outer waters": 51.5, "total with 12 outer waters": -21.1}, "species": [{"species": "[Ga(H₂O)₆]³⁺", "spin": "singlet", "coordination_number": 6, "shape": "octahedral", "bonds_to_the_centre": [{"donor": "H₂O", "B3LYP-D4_lengths_Å": [1.991, 1.992, 1.993, 1.997, 1.997, 1.997], "ωB97M-V_bond_orders": [0.4, 0.4, 0.4, 0.41, 0.41, 0.41]}], "ωB97M-V_charges_e": {"Ga": 1.45, "H₂O, on average": 0.26}, "most_positive_proton": {"on": "O", "ωB97M-V_charge_e": 0.459, "B3LYP-D4_bond_length_Å": 0.974}, "ωB97M-V_levels_eV": {"highest filled": -13.334, "lowest empty": 0.024}, "ωB97M-V_dipole_D": 5.44, "ωB97M-V_SMD_solvation_energy_kJ_per_mol": -2002.0, "CCSD_T1_diagnostic": 0.0099, "B3LYP-D4_zero_point_energy_kJ_per_mol": 399.4, "symmetry_number": 24, "searched": {"relaxations by the learned potential": 264, "constitutions ranked by DFT": 7, "forms that DFT began to relax": 4}, "its_clusters_with_outer_waters": [{"hydrogen_bonds_given_to_the_outer_waters": 12, "hydrogen_bonds_taken_from_them": 1, "ωB97M-V_charge_on_them_e": 1.03, "B3LYP-D4_bonds_to_the_centre_Å": {"H₂O": [1.981, 1.985, 1.989, 1.994, 2.031, 2.034]}, "ωB97M-V_chemical_potential_less_that_with_no_outer_waters_kJ_per_mol": -91.6}, {"hydrogen_bonds_given_to_the_outer_waters": 12, "hydrogen_bonds_taken_from_them": 2, "ωB97M-V_charge_on_them_e": 1.04, "B3LYP-D4_bonds_to_the_centre_Å": {"H₂O": [1.981, 1.982, 1.991, 1.997, 2.013, 2.026]}, "ωB97M-V_chemical_potential_less_that_with_no_outer_waters_kJ_per_mol": -92.7}, {"hydrogen_bonds_given_to_the_outer_waters": 12, "hydrogen_bonds_taken_from_them": 1, "ωB97M-V_charge_on_them_e": 1.04, "B3LYP-D4_bonds_to_the_centre_Å": {"H₂O": [1.988, 1.988, 1.991, 1.993, 2.008, 2.031]}, "ωB97M-V_chemical_potential_less_that_with_no_outer_waters_kJ_per_mol": -103.5}]}, {"species": "H₂PO₂⁻", "spin": "singlet", "ωB97M-V_most_negative_donor's_charge_e": -1.17, "ωB97M-V_levels_eV": {"highest filled": -9.719, "lowest empty": 1.41}, "ωB97M-V_dipole_D": 4.06, "ωB97M-V_SMD_solvation_energy_kJ_per_mol": -283.7, "CCSD_T1_diagnostic": 0.017, "B3LYP-D4_zero_point_energy_kJ_per_mol": 67.7, "symmetry_number": 2, "searched": {"relaxations by the learned potential": 132, "constitutions ranked by DFT": 1, "forms that DFT began to relax": 1}, "its_clusters_with_outer_waters": [{"hydrogen_bonds_given_to_the_outer_waters": 0, "hydrogen_bonds_taken_from_them": 6, "ωB97M-V_charge_on_them_e": -0.4, "ωB97M-V_chemical_potential_less_that_with_no_outer_waters_kJ_per_mol": -8.1}, {"hydrogen_bonds_given_to_the_outer_waters": 0, "hydrogen_bonds_taken_from_them": 6, "ωB97M-V_charge_on_them_e": -0.4, "ωB97M-V_chemical_potential_less_that_with_no_outer_waters_kJ_per_mol": -12.8}, {"hydrogen_bonds_given_to_the_outer_waters": 0, "hydrogen_bonds_taken_from_them": 6, "ωB97M-V_charge_on_them_e": -0.41, "ωB97M-V_chemical_potential_less_that_with_no_outer_waters_kJ_per_mol": -16.1}]}, {"species": "[Ga(H₂PO₂)(H₂O)₅]²⁺", "spin": "singlet", "coordination_number": 6, "shape": "octahedral", "opposite_each_other": ["H₂O and H₂O", "H₂O and H₂O", "H₂O and O of H₂PO₂"], "bonds_to_the_centre": [{"donor": "O of H₂PO₂", "B3LYP-D4_lengths_Å": [1.906], "ωB97M-V_bond_orders": [0.53]}, {"donor": "H₂O", "B3LYP-D4_lengths_Å": [1.994, 2.006, 2.026, 2.028, 2.029], "ωB97M-V_bond_orders": [0.42, 0.39, 0.38, 0.38, 0.38]}], "ωB97M-V_charges_e": {"Ga": 1.38, "H₂PO₂": -0.52, "H₂O, on average": 0.23}, "most_positive_proton": {"on": "O", "ωB97M-V_charge_e": 0.455, "B3LYP-D4_bond_length_Å": 0.974}, "ωB97M-V_levels_eV": {"highest filled": -10.87, "lowest empty": 0.235}, "ωB97M-V_dipole_D": 17.07, "ωB97M-V_SMD_solvation_energy_kJ_per_mol": -1011.9, "CCSD_T1_diagnostic": 0.0118, "B3LYP-D4_zero_point_energy_kJ_per_mol": 406.5, "symmetry_number": 4, "searched": {"relaxations by the learned potential": 176, "constitutions ranked by DFT": 12, "forms that DFT began to relax": 6}, "B3LYP-D4_harmonic_wavenumbers_cm⁻¹": "28i 36 65 93 115 123 142 147 170 180 192 200 202 212 237 267 316 333 370 402 407 425 452 482 490 494 499 513 701 730 732 742 756 798 894 984 1009 1093 1113 1172 1582 1584 1589 1592 1603 2471 2479 2957 3714 3716 3716 3721 3765 3788 3788 3788 3790", "B3LYP-D4_atoms_Å": "Ga 0.000 0.000 0.000; O -1.148 -0.226 -1.504; P -2.459 -1.025 -1.698; O -2.704 -2.084 -0.649; H -3.512 -0.096 -1.739; H -2.391 -1.573 -2.988; O 0.754 1.655 -0.847; O 1.280 0.349 1.535; O -1.333 1.192 0.956; O 1.465 -1.105 -0.858; O -0.673 -1.643 0.908; H 0.639 1.723 -1.811; H 1.644 -1.970 -0.448; H -0.989 2.013 1.350; H -0.838 -1.572 1.864; H 0.880 0.598 2.387; H -1.521 -1.958 0.458; H 1.682 1.875 -0.653; H 1.926 -0.354 1.726; H 2.328 -0.670 -0.977; H -1.877 0.762 1.640", "its_clusters_with_outer_waters": [{"hydrogen_bonds_given_to_the_outer_waters": 9, "hydrogen_bonds_taken_from_them": 3, "ωB97M-V_charge_on_them_e": 0.68, "B3LYP-D4_bonds_to_the_centre_Å": {"O of H₂PO₂": [1.948], "H₂O": [1.97, 1.986, 2.003, 2.015, 2.062]}, "ωB97M-V_chemical_potential_less_that_with_no_outer_waters_kJ_per_mol": -65.8}], "the_first_cluster's_B3LYP-D4_atoms_Å": "Ga 0.000 0.000 0.000; O -1.458 -0.547 -1.169; P -2.480 -1.692 -1.117; O -3.006 -2.005 0.273; H -3.523 -1.332 -1.982; H -1.897 -2.841 -1.676; O 0.735 1.020 -1.516; O 1.443 0.756 1.165; O -1.197 1.529 0.694; O 1.126 -1.552 -0.517; O -0.716 -1.116 1.517; H 0.161 1.649 -2.055; H 1.048 -2.349 0.088; H -0.894 1.821 1.589; H -0.571 -0.888 2.476; H 1.098 1.255 1.949; H -1.632 -1.442 1.384; H 1.650 1.393 -1.432; H 2.179 0.164 1.497; H 2.105 -1.351 -0.629; H -2.137 1.192 0.843; O -1.774 -4.339 1.216; H -2.067 -4.524 2.121; H -2.294 -3.552 0.935; O -0.058 -0.703 4.058; H 0.661 -1.379 3.968; H -0.675 -1.051 4.720; O 0.021 1.880 3.121; H 0.249 2.613 3.711; H -0.029 1.064 3.669; O 3.695 -0.941 -0.680; H 3.664 0.006 -0.939; H 3.807 -0.923 0.294; O 3.307 1.787 -1.330; H 3.712 2.162 -2.129; H 3.538 2.401 -0.614; O -3.646 0.621 1.121; H -3.586 -0.347 0.962; H -3.903 0.715 2.051; O -0.798 2.621 -2.907; H -1.187 3.201 -2.203; H -0.299 3.215 -3.487; O 1.833 -2.543 3.353; H 2.193 -3.213 3.954; H 1.471 -3.037 2.568; O 0.889 -3.667 1.081; H -0.064 -3.928 1.140; H 1.375 -4.455 0.738; O 3.415 -0.763 2.082; H 4.010 -0.301 2.692; H 2.946 -1.454 2.619; O -1.824 3.881 -0.729; H -1.291 4.625 -0.407; H -1.571 3.121 -0.161; O 2.253 -5.844 0.096; H 2.645 -5.653 -0.771; H 3.006 -6.110 0.649"}], "run_times": ["a search by a learned potential (OrbMol-v2, with a cheap continuum), with single points by B3LYP-D4 in C-PCM water in PySCF, 3 runs (3 to 22 atoms): 18 to 231 s each on 8 vCPUs (AMD EPYC, Intel Xeon).", "relaxation of the likeliest forms by B3LYP-D4 in C-PCM water, in PySCF, 2 runs (19 to 21 atoms): 287 to 492 s each on 8 vCPUs (AMD EPYC).", "a search by a learned potential (OrbMol-v2, with a cheap continuum), with single points and forces by B3LYP-D4 in C-PCM water in PySCF, 2 runs (21 to 22 atoms): 124 to 385 s each on 8 vCPUs (AMD EPYC, Intel Xeon).", "relaxation of the likeliest forms by B3LYP-D4 in C-PCM water, in PySCF, 2 runs (3 to 5 atoms): 17 to 26 s each on 4 vCPUs (AMD EPYC).", "vibrations by B3LYP-D4 in C-PCM water, in PySCF, 2 runs (3 to 5 atoms): 5 to 21 s each on 4 vCPUs (AMD EPYC).", "def2-TZVPD single points in PySCF, in four functionals in SMD water, and in ωB97M-V also in C-PCM and a vacuum, 8 runs (3 to 21 atoms): 11 to 527 s each on 4 vCPUs (AMD EPYC, Intel Xeon).", "vibrations by B3LYP-D4 in C-PCM water, in PySCF, 2 runs (19 to 21 atoms): 291 to 319 s each on 16 vCPUs (AMD EPYC, Intel Xeon).", "a search of outer waters by a learned potential (OrbMol-v2, with a cheap continuum), 7 runs (41 to 57 atoms): 505 to 1,238 s each on 32 vCPUs (AMD EPYC, Intel Xeon).", "relaxation with outer waters by B3LYP-D4 in C-PCM water, in PySCF, 7 runs (41 to 57 atoms): 329 to 1,029 s each on 16 vCPUs (AMD EPYC, Intel Xeon).", "vibrations with outer waters by B3LYP-D4 in C-PCM water, in PySCF, 12 runs (41 to 57 atoms): 1,113 to 2,632 s each on 32 vCPUs (AMD EPYC, Intel Xeon).", "def2-TZVPD single points in PySCF, in three functionals in SMD water, 3 runs (55 atoms): 912 to 1,044 s each on 16 vCPUs (AMD EPYC).", "def2-TZVPD single points in PySCF, in three functionals in SMD water, 3 runs (41 atoms): 666 to 893 s each on 8 vCPUs (AMD EPYC, Intel Xeon).", "def2-TZVPD single points in PySCF, in three functionals in SMD water (57 atoms): 724 s on 32 vCPUs (AMD EPYC)."]}